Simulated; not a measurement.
{"formula": "MgSiAsP", "space_group": "Cc", "property": "surface energy and band edges", "of": {"face": "(0 1 0)", "termination": "As, with Mg at 0.09 Å beneath it as cut"}, "method": {"name": "r²SCAN on a slab, with HSE06 for the band edges that are marked so", "program": "dft", "known_error": "In our tests on ten faces, ionisation energies were on average 0.4 eV off in HSE06 and 0.8 in r²SCAN, and up to 1.1 and 1.7 too low (MgO), and seven faces' affinities 0.3 and 0.4 eV off on average, and up to 0.9 and 1.2; the surface energy is untested."}, "notes": ["The band edges are the crystal's own, and leave out the face's states in the gap.", "The cut breaks 4.7 Mg–P (2.54 Å) and 4.7 Si–As (2.35 Å) bonds per nm², for the two new faces together.", "The slab is bare and stoichiometric. A learned potential (PET-OMat) chose its cut and starting positions, from which r²SCAN relaxed it, with its middle held. A reconstruction may have been missed.", "The remaining notes are on the crystal's structure and ground state.", "The gap in r²SCAN is typically 20 to 30% too narrow, by our tests."], "values": {"surface_energy_J_per_m2": 0.82, "ionisation_energy_eV": 5.43, "electron_affinity_eV": 3.89, "ionisation_energy_hse06_eV": 5.65, "electron_affinity_hse06_eV": 3.79, "gap_at_face_eV": 1.18, "empty_surface_states_below_conduction_bottom_eV": 0.35, "tensile_surface_stress_averaged_over_directions_N_per_m": 1.0, "outer_atoms_move_out_from_slab_middle_A": {"As": 0.3}}, "structure": {"cell": {"a": 8.232, "b": 8.232, "c": 6.594, "beta": 127.78}, "sites": [["Mg", "4a", 0, 0.1317, 0], ["Si", "4a", 0.0118, 0.3802, 0.4996], ["As", "4a", 0.1519, 0.1429, 0.7494], ["P", "4a", 0.1127, 0.3969, 0.2502]], "relaxed_in": "r²SCAN", "starting_structure": "a calculated one from the Open Quantum Materials Database", "slab": {"atoms": 40, "thickness_A": 20.6, "surface_cell": {"a": 6.59, "b": 6.69, "gamma": 103.4}}}, "ground_state": {"method": "r²SCAN", "program": "dft", "energy_above_hull_meV_per_atom": 2, "magnetic_order": "none"}, "notes_on_the_results": {"notes": ["Another cut of this face gives 0.81 J/m²."]}, "run_times": {"this_property": ["The learned potential PET-OMat, first guess at the structure, which DFT may not use (8 atoms): 14 s on 4 vCPUs (Intel Xeon).", "The learned potential PET-OMat, screening and relaxations of candidate slabs, 3 runs (at most 128 atoms): from 68 s (1 face) to 4.4 min (13 faces) on 16 vCPUs, summing to 6.8 min.", "r²SCAN relaxation in a fixed cell, 10 runs (cell with vacuum): from 18 s (24 atoms, 9 k-points, 5 steps) to 1.9 min (64 atoms, 12 k-points, 8 steps) on 16 vCPUs (AMD EPYC), summing to 8.3 min.", "r²SCAN single point, 9 runs: from 9 s (8 atoms, 80 k-points) to 35 s (24 atoms, 12 k-points, cell with vacuum) on 4 vCPUs (AMD EPYC), summing to 2.8 min.", "r²SCAN single point, 24 runs: from 19 s (48 atoms, 6 k-points, cell with vacuum) to 3.1 min (32 atoms, 100 k-points, cell with vacuum) on 16 vCPUs (AMD EPYC), summing to 20 min.", "r²SCAN single point with band energies, 5 runs (cell with vacuum): from 59 s (40 atoms, 12 k-points, bands at 20 k-points) to 2.2 min (64 atoms, 15 k-points, bands at 22 k-points) on 16 vCPUs (AMD EPYC), summing to 8.0 min.", "r²SCAN single point with band energies, 2 runs (8 atoms, bands at 1 k-point): 7 s (60 k-points) and 8 s (45 k-points) on 4 vCPUs (AMD EPYC).", "HSE06 single point with band energies (8 atoms, 60 k-points, bands at 4 k-points): 22 s on 16 vCPUs (AMD EPYC).", "HSE06 single point, 5 runs (cell with vacuum): from 83 s (24 atoms, 4 k-points) to 18 min (48 atoms, 6 k-points) on 16 vCPUs (AMD EPYC), summing to 56 min.", "Together these used 27 vCPU-hours.", "These runs were for 7 cuts of its faces together."]}}